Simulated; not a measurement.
{"formula": "TiFeRhAl", "space_group": "F-43m", "property": "surface energy and band edges", "of": {"face": "(1 0 0)", "termination": "half a plane of FeRh, with TiAl at 1.48 Å beneath it as cut"}, "method": {"name": "r²SCAN on a slab, with HSE06 for the band edges that are marked so", "program": "dft", "known_error": "In our tests on ten faces, ionisation energies were on average 0.4 eV off in HSE06 and 0.8 in r²SCAN, and up to 1.1 and 1.7 too low (MgO), and seven faces' affinities 0.3 and 0.4 eV off on average, and up to 0.9 and 1.2; the surface energy is untested."}, "notes": ["The slab has no spin, so any moment that Fe would take up at the face is left out.", "The band edges given are the crystal's own.", "The surface stress is rough: in our test on one face of a metal, it went from 0.8 to 1.9 N/m with the mesh and the thickness.", "The cut leaves half of one plane on each side, and a face that ends in a whole plane can have very different values.", "The cut breaks 22.8 Fe–Rh (2.96 Å), 11.4 Fe–Al (2.57 Å), 11.4 Rh–Al (2.57 Å), 11.4 Ti–Al (2.96 Å), 11.4 Ti–Fe (2.57 Å) and 11.4 Ti–Rh (2.57 Å) bonds per nm², for the two new faces together.", "The slab is bare and stoichiometric. A learned potential (PET-OMat) chose its cut and starting positions, from which r²SCAN relaxed it, with its middle held. A reconstruction may have been missed.", "The remaining notes are on the crystal's structure and ground state.", "In an intermetallic compound, boride, carbide or silicide of a transition metal, the gap in r²SCAN can be too wide as well as too narrow."], "caution": "Some of these results are doubtful; see the notes after them.", "values": {"surface_energy_J_per_m2": 3.07, "ionisation_energy_eV": 3.64, "electron_affinity_eV": 3.26, "ionisation_energy_hse06_eV": 3.76, "electron_affinity_hse06_eV": 2.46, "work_function_eV": 3.54, "gap_at_face_eV": 0.0, "tensile_surface_stress_averaged_over_directions_N_per_m": 2.3, "outer_atoms_move_out_from_slab_middle_A": {"Fe": -0.29, "Rh": -0.2}}, "structure": {"cell": {"a": 5.924}, "sites": [["Ti", "4a", 0, 0, 0], ["Fe", "4c", 0.25, 0.25, 0.25], ["Rh", "4d", 0.75, 0.75, 0.75], ["Al", "4b", 0.5, 0.5, 0.5]], "relaxed_in": "r²SCAN", "starting_structure": "a calculated one from the Open Quantum Materials Database", "slab": {"atoms": 56, "thickness_A": 20.7, "surface_cell": {"a": 5.92, "b": 5.92, "gamma": 90.0}}}, "ground_state": {"method": "r²SCAN", "program": "dft", "energy_above_hull_meV_per_atom": 0, "magnetic_order": "none"}, "notes_on_the_results": {"notes": ["The face has states of its own at the Fermi level. Moments or a larger reconstruction could open a gap and lower the energy.", "The band edges in HSE06 rest on its gap for the crystal, of 1.29 eV. In our tests on eight semiconductors of Ru or Ir, HSE06's gaps were 0.3 eV wider than measured on average, and r²SCAN's were the nearer in six.", "HSE06 was run on a mesh that is coarse for a slab with no gap, so its band edges are less sure.", "Another cut of this face gives 3.2 J/m², as the mean of its two sides."]}, "run_times": {"this_property": ["The learned potential PET-OMat, first guess at the structure, which DFT may not use (4 atoms): 8 s on 4 vCPUs (AMD EPYC).", "The learned potential PET-OMat, screening and relaxations of candidate slabs, 3 runs (at most 128 atoms): from 27 s (1 face) to 66 s (7 faces) on 16 vCPUs (AMD EPYC), summing to 2.0 min.", "r²SCAN relaxation in a fixed cell, 12 runs (cell with vacuum): from 14 s (20 atoms, 36 k-points, 6 steps) to 74 s (40 atoms, 63 k-points, 5 steps) on 16 vCPUs (AMD EPYC), summing to 6.6 min.", "r²SCAN single point, 10 runs (cell with vacuum): from 18 s (20 atoms, 169 k-points) to 86 s (56 atoms, 100 k-points) on 16 vCPUs, summing to 7.7 min.", "r²SCAN single point, 12 runs: from 11 s (4 atoms, 490 k-points) to 76 s (4 atoms, 4,030 k-points) on 4 vCPUs (AMD EPYC), summing to 8.5 min.", "HSE06 single point with band energies (4 atoms, 7×7×7 k-mesh, bands at 3 k-points): 10 s on 16 vCPUs (AMD EPYC).", "r²SCAN single point with band energies (4 atoms, 7×7×7 k-mesh, bands at 1 k-point): 5 s on 4 vCPUs (AMD EPYC).", "r²SCAN single point with band energies (56 atoms, 100 k-points, bands at 28 k-points, cell with vacuum): 2.0 min on 16 vCPUs (AMD EPYC).", "HSE06 single point, 4 runs (cell with vacuum): from 45 s (20 atoms, 25 k-points) to 3.0 min (40 atoms, 16 k-points) on 16 vCPUs (AMD EPYC), summing to 6.0 min.", "Together these used 7.1 vCPU-hours.", "These runs were for 4 cuts of its faces together."]}}